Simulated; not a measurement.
{"material": "rutile TiO₂ with 2 Al for Ti and 1 O vacancy in 16 formula units, in the lowest arrangement found, as a (001) film at −1% biaxial strain", "wanted": "its permittivity, soft modes and gap, as a capacitor's dielectric", "series": ["rutile TiO₂ with 2 Al for Ti and 1 O vacancy in 16 formula units, in the lowest arrangement found, as a (hkl) film at −1% biaxial strain: the film's plane changes", "rutile TiO₂ with 2 Al for Ti and 1 O vacancy in 16 formula units, in the lowest arrangement found, as a (001) film under biaxial strain: the strain changes", "rutile TiO₂ with n times 2 Al for Ti and 1 O vacancy, in the lowest arrangement found, as a (001) film at −1% biaxial strain: the share changes"], "method": "Plane-wave PAW DFT in VASP 6.6.1 (a patched build, r10), at 0 K and without spin, in a neutral periodic cell, Ti₁₄Al₂O₃₁. It has a cutoff of 600 eV, mostly the GW potentials, a correction for Pulay stress, and 8 k-points, moved a quarter of a step off Γ. The learned potential PET-MAD relaxed all 44 distinct arrangements of the added and missing atoms, and the film keeps the stress-free cell's. It then searched for distortions from 33 shaken starts, and PBEsol relaxed its lowest minimum. The arrangements had two searches, of which the second and longer favoured symmetric ones, and replaced the first only if PBEsol put it 3 meV per formula unit lower. Each functional relaxed the atoms and the lattice itself, and went on downhill wherever a vibration at Γ was unstable, alone or with a strain, whose stiffness was taken from the learned potential. So only distortions with this cell's period were tried. The film is a bulk cell with no surfaces, which can stretch and shear out of its plane. Its strain is counted from the stress-free cell's lattice in the same functional, with the shear that its dopants' order gives it, and is positive in tension. Force constants are by central differences: along all 138 directions in PBEsol, and along the soft and polar ones (15 in r²SCAN+rVV10 and 16 in the LDA) in the others, with PBEsol's between the rest. Optical permittivities and Born charges are by perturbation theory, which VASP doesn't have for meta-GGAs. So each permittivity that is labelled r²SCAN+rVV10 has that functional's structure and forces, but PBEsol's optical part and Born charges on that structure. For fields of 1 MV/cm, the atoms are relaxed at fixed strain under the field's forces on their zero-field Born charges, with the symmetry that the field leaves. Gaps are on a finer mesh through Γ. A hybrid's is for the r²SCAN+rVV10 structure, as PBEsol's gap there plus the hybrid's change from it on a coarse mesh. The dielectric-dependent hybrid is PBE0 with its share of exact exchange set to 1 over PBEsol's mean optical permittivity there.", "definitions": "Permittivities are relative and at fixed strain, for one domain with classical ions at 0 K, and have no part from moving walls, hopping defects or carriers. a, b and c are the conventional axes of the ideal rutile structure, as this cell deforms them. Where it shears them, values along a, b and c are along the three perpendicular directions that lie nearest to them. A mean is a third of the trace. A numerical range is for every force constant being 0.1 eV/Å² stiffer or softer, and a permittivity is given as over a value where a direction that carries a dipole is too flat to resolve. The permittivity between two fields is the change in electric displacement over the change in field, each applied to the relaxed cell. An axis's soft mode is the lowest transverse vibration that gives at least a tenth of the ions' permittivity along it, or else the one that gives most. Where several give about a tenth, a slight change in the forces can change which that is. Even with no strain, a film's plane can split equal vibrations, and so their share. A negative frequency is an imaginary one. A polar distortion is one that allows a polarisation which the ions on their ideal sites wouldn't, and may be only a dopant's off-centring. Shifts are from the nearest ideal sites, less the anions' mean shift. Their polarisation has no part from the electrons, and includes that of the atoms that move around a dopant or vacancy, which isn't ferroelectricity. Space groups hold within 0.012 Å, and coordinations are Hoppe's effective ones. A cell's framework is the bonds of the cations on Ti's sites, up to 1.3 times each one's mean length. The cell counts as its phase while it keeps most of the ideal framework's bonds, gains few others, and keeps roughly its shape, so it may be tilted, distorted, or rebuilt around a dopant.", "known_errors": ["Against measurements, where the first method is judged by marks that were set beforehand. In these checks alone, a cell with any polar distortion counts as having a 1/ε of 0, since none of the measured crystals is ferroelectric.", "1/ε of rutile, anatase, SnO₂ and GeO₂ at room temperature, in r²SCAN+rVV10, PBEsol and the LDA: 7 values are off by a mean 27%, 31% and 21%, or with signs −23%, −31% and −19% (mark 20%). That misses.", "1/ε of rutile, titanates and BaZrO₃ under 50 K, in r²SCAN+rVV10, PBEsol and the LDA: 6 values are off by a mean 32%, 49% and 31%, or with signs −27%, −49% and −2.7% (mark 20%). That misses.", "1/ε between undoped oxides or their axes, in r²SCAN+rVV10, PBEsol and the LDA: 20 changes are off by 23%, 24% and 26% of their mean size (mark 50%); the sign is right in 20, 20 and 20 of 20 (mark 80%). That passes. Scored again afterwards, with each polar cell's own permittivity: 20 changes are off by 24%, 26% and 26% of their mean size; the sign is right in 20, 19 and 20 of 20.", "1/ε with doping or alloying, in rutile, perovskites and MgO, where Al in rutile has only a sign, in r²SCAN+rVV10, PBEsol and the LDA: 7 changes are off by 132%, 122% and 136% of their mean size (mark 50%); the sign is right in 8, 5 and 7 of 10 (mark 80%). That misses. Scored again afterwards, with each polar cell's own permittivity: 7 changes are off by 62%, 72% and 63% of their mean size; the sign is right in 8, 6 and 7 of 10.", "Anatase's soft mode under strain, with no measurement on strained rutile, in r²SCAN+rVV10, PBEsol and the LDA: 3 changes are off by 113%, 121% and 62% of their mean size (mark 50%); the sign is right in 3, 3 and 3 of 3 (mark 100%). That misses.", "SrTiO₃'s permittivity between ±1 MV/cm at room temperature, from a fit that is probably extrapolated, and which of two directions in rutile a field lowers more, in r²SCAN+rVV10, PBEsol and the LDA: 1 value is off by 39%, 54% and 17%, or with signs 39%, 54% and 17% (mark 30%); the sign is right in 1, 1 and 1 of 1 (mark 100%). That misses.", "Undoped oxides' soft modes at room temperature, in r²SCAN+rVV10, PBEsol and the LDA: 11 values are off by a mean 17%, 27% and 15%, or with signs −14%, −27% and −9% (mark 15%). That misses.", "Lattice constants from rutile to RuO₂, IrO₂ and SnO₂, in r²SCAN+rVV10, PBEsol and the LDA: 6 changes are off by 10%, 17% and 16% of their mean size (mark 20%); the sign is right in 6, 6 and 6 of 6 (mark 100%). That passes.", "Undoped oxides' lattice constants at room temperature, in r²SCAN+rVV10, PBEsol and the LDA: 12 values are off by a mean 0.2%, 0.3% and 1.2%, or with signs −0.2%, −0.3% and −1.2% (mark 0.5%). That passes.", "Undoped oxides' optical permittivity, which for the first method is PBEsol's on its structure, in r²SCAN+rVV10, PBEsol and the LDA: 7 values are off by a mean 15%, 16% and 15%, or with signs 15%, 16% and 15% (mark 10%). That misses.", "Undoped oxides' gaps, mostly optical ones, in HSE06, the dielectric-dependent hybrid, r²SCAN+rVV10, PBEsol and the LDA: 18 values are off by a mean 8%, 6%, 29%, 42% and 40%, or with signs −2.6%, 3.0%, −29%, −42% and −40% (mark 10%); 11 changes are off by 38%, 20%, 38%, 48% and 43% of their mean size (mark 50%); the sign is right in 10, 11, 10, 9 and 10 of 11 (mark 80%). That passes.", "Undoped rutile TiO₂ is much too soft here. Its permittivity in r²SCAN+rVV10 is about 270 along a and 440 along c, against a measured 90 and 167 at room temperature, and 115 and 251 at 4 K (Samara and Peercy). So it probably turns polar too readily with strain or dopants. In PBEsol even the stress-free crystal distorts, by its vibration at (½, ½, ¼), which the real one doesn't.", "A ferroelectric cell's permittivity is that of one frozen domain. So a dopant or strain that makes it more polar can lower it here, and yet raise it at room temperature, by bringing the Curie point nearer. No such permittivity has a check against measurements.", "A finer k-mesh moved a soft mode's force constant by up to 0.1 eV/Å² in rutile, anatase and SrTiO₃, which is about 3% of a permittivity of 100, and 30% of one of 1,000. Equivalent axes can differ by as much. Four cases were repeated whole on finer meshes, which moved their gaps by under 1%.", "In the first 63 repeats in Quantum ESPRESSO, with other potentials, PBEsol's 1/ε differed by a median 3%. Soft crystals differed more: KTaO₃'s permittivity was about 330 here and 2,500 there, and BaO's 109 and 75.", "A doped cell is one arrangement, and not an average over them. So the arrangement, and the cell's shape, can decide the sign of a change, and of a trend with the share.", "The learned potential slightly favours polar forms. Of the first 135 cells that were searched again from another seed, two ended lower, by 1 and 4 meV per formula unit. "], "doubts": ["Some of these results are doubtful; see the notes after them."], "static_permittivity_normal_to_the_film": {"r²SCAN+rVV10": 433, "PBEsol": 740, "LDA": 307}, "static_permittivity_along_a_b_c": {"r²SCAN+rVV10": [77.2, 77.2, 433], "PBEsol": [98.9, 98.9, 740], "LDA": [69.8, 69.8, 307]}, "mean_static_permittivity": {"r²SCAN+rVV10": 196, "PBEsol": 311, "LDA": 149}, "principal_static_permittivities": {"r²SCAN+rVV10": [58.8, 95.6, 433], "PBEsol": [67.7, 126, 740], "LDA": [57.5, 82.1, 307]}, "optical_permittivity_along_a_b_c": {"PBEsol on the r²SCAN+rVV10 structure": [6.31, 6.31, 7.67], "PBEsol": [6.26, 6.26, 7.62], "LDA": [6.35, 6.35, 7.7]}, "normal to the film": {"static_permittivity's_numerical_range": {"r²SCAN+rVV10": [362, 550], "PBEsol": [550, 1130], "LDA": [273, 351]}, "permittivity_between_fields_of_±1_MV_per_cm": {"r²SCAN+rVV10": 202, "PBEsol": 259, "LDA": 190}, "polarisation_gained_in_each_field_uC_per_cm2": {"r²SCAN+rVV10": [17.77, 17.77], "PBEsol": [29.98, 15.63], "LDA": [16.78, 16.78]}, "energy_stored_in_each_field_J_per_cm3": {"r²SCAN+rVV10": [6.78, 6.78], "PBEsol": [5.75, 5.79], "LDA": [6.95, 6.95]}}, "soft_mode_along_a_b_c_per_cm": {"r²SCAN+rVV10": [87, 87, 51], "PBEsol": [77, 77, 43], "LDA": [89, 89, 64]}, "its_share_of_the_ions'_permittivity": {"r²SCAN+rVV10": [0.36, 0.36, 0.66], "PBEsol": [0.41, 0.41, 0.87], "LDA": [0.29, 0.29, 0.55]}, "the_cell's_lowest_and_highest_optical_vibration_per_cm": {"PBEsol": [43, 892]}, "gap_eV": {"r²SCAN+rVV10": 2.32, "PBEsol": 1.97, "LDA": 1.94, "HSE06": 3.53, "dielectric-dependent hybrid": 3.31}, "dielectric-dependent_hybrid's_share_of_exact_exchange": 0.148, "space_group": {"r²SCAN+rVV10": "Fmm2, whose arrangement is itself polar", "PBEsol": "Cm, with a polar distortion", "LDA": "Fmm2, whose arrangement is itself polar"}, "a_b_c_A": {"r²SCAN+rVV10": [4.523, 4.523, 2.96], "PBEsol": [4.534, 4.534, 2.951], "LDA": [4.491, 4.491, 2.932]}, "angles_deg": {"r²SCAN+rVV10": [90.0, 90.0, 88.9], "PBEsol": [90.0, 90.0, 88.9], "LDA": [90.0, 90.0, 88.9]}, "volume_per_formula_unit_A3": {"r²SCAN+rVV10": 30.27, "PBEsol": 30.33, "LDA": 29.56}, "mean_polar_shift_of_Ti_along_a_b_c_A": {"r²SCAN+rVV10": [0.033, 0.033, 0.0], "PBEsol": [0.034, 0.034, -0.02], "LDA": [0.033, 0.033, 0.0]}, "polarisation_of_the_ions'_shifts_by_formal_charges_uC_per_cm2": {"r²SCAN+rVV10": 7.6, "PBEsol": 8.7, "LDA": 7.7}, "as_a_film": {"normal_along_a_b_c": [0.0, 0.0, 1.0], "mean_stress_in_the_plane_GPa": {"r²SCAN+rVV10": -3.5, "PBEsol": -3.2, "LDA": -3.5}, "energy_over_the_stress-free_cell_meV_per_formula_unit": {"r²SCAN+rVV10": 6.4, "PBEsol": 6.0, "LDA": 6.3}}, "what_explains_them_in_r²SCAN+rVV10": {"by_element": {"Al": {"mean_bond_A": 1.895, "shortest_bond_A": 1.868, "coordination": 6.0, "largest_shift_A": 0.07, "mean_PBEsol_born_charge_along_a_b_c_e": [3.92, 3.92, 3.45]}, "Ti": {"mean_bond_A": 1.931, "shortest_bond_A": 1.757, "coordination": 5.6, "largest_shift_A": 0.4, "mean_PBEsol_born_charge_along_a_b_c_e": [5.58, 5.58, 7.1]}, "O": {"largest_shift_A": 0.19, "mean_PBEsol_born_charge_along_a_b_c_e": [-2.77, -2.77, -3.43]}}, "framework's_bonds": {"ideal": 93, "lost": 0, "new": 0}, "cations_on_the_sites_beside_each_anion_vacancy": ["Ti Ti Ti"], "valence_edge": {"over_the_mean_potential_at_the_oxygen_cores_eV": 122.76, "elements'_shares": {"O": 0.98}}, "conduction_edge": {"over_the_mean_potential_at_the_oxygen_cores_eV": 125.09, "elements'_shares": {"Ti": 0.95}}}, "changes": {"from": "rutile TiO₂ with 2 Al for Ti and 1 O vacancy in 16 formula units, in the lowest arrangement found, as a (001) film at 0% biaxial strain", "1000 over the static permittivity normal to the film": {"r²SCAN+rVV10": 1.2, "PBEsol": -2.2, "LDA": 1.0, "methods_agree_on_the_sign": "no"}, "1000 over the mean static permittivity": {"r²SCAN+rVV10": 2.4, "PBEsol": -2.7, "LDA": 1.7, "methods_agree_on_the_sign": "no"}, "the permittivity between fields of ±1 MV/cm normal to the film": {"r²SCAN+rVV10": -16.0, "PBEsol": -12.0, "LDA": -16.0, "methods_agree_on_the_sign": "yes"}, "the gap, in eV": {"r²SCAN+rVV10": 0.01, "PBEsol": -0.04, "LDA": 0.01, "HSE06": 0.02, "dielectric-dependent hybrid": 0.01, "methods_agree_on_the_sign": "too close to tell"}}, "r²SCAN+rVV10_structure": {"cell_A": [[4.566, 4.566, 5.92], [4.566, 4.566, -5.92], [-4.48, 4.48, -5.92]], "fractional_positions": {"Al": "0.1241 0.3663 0.0000; 0.3663 0.1241 0.0000", "Ti": "0.0084 0.0084 0.0000; 0.1209 0.8736 0.4968; 0.0019 0.4904 0.5115; 0.3704 0.6241 0.4968; 0.2462 0.2462 0.5000; 0.6241 0.3704 0.5032; 0.4904 0.0019 0.4885; 0.8736 0.1209 0.5032; 0.2705 0.7614 0.0000; 0.6318 0.9179 0.0000; 0.4740 0.4740 0.0000; 0.9179 0.6318 0.0000; 0.7614 0.2705 0.0000; 0.7462 0.7462 0.5000", "O": "0.0953 0.0953 0.5000; 0.2222 0.2730 0.6995; 0.4725 0.0185 0.7027; 0.0185 0.4725 0.2973; 0.1178 0.5888 0.0000; 0.2730 0.2222 0.3005; 0.1496 0.1496 0.0000; 0.3379 0.3379 0.0000; 0.5888 0.1178 0.0000; 0.0271 0.9662 0.8064; 0.2915 0.7236 0.8064; 0.1510 0.6487 0.5023; 0.3403 0.8500 0.4904; 0.5300 0.4851 0.8064; 0.2207 0.7727 0.1936; 0.3997 0.3997 0.5000; 0.5953 0.5953 0.5000; 0.7727 0.2207 0.8064; 0.4851 0.5300 0.1936; 0.6487 0.1510 0.4977; 0.8500 0.3403 0.5096; 0.7236 0.2915 0.1936; 0.9662 0.0271 0.1936; 0.7211 0.7698 0.7027; 0.9725 0.5228 0.6995; 0.5228 0.9725 0.3005; 0.4042 0.9110 0.0000; 0.7698 0.7211 0.2973; 0.8408 0.8408 0.0000; 0.9110 0.4042 0.0000; 0.8997 0.8997 0.5000"}}, "notes_on_the_results": {"doubts": ["In r²SCAN+rVV10 and PBEsol a vibration that carries a dipole is so soft that the static permittivity normal to the film is uncertain by more than 20%.", "The cell has a polar distortion in PBEsol but not in r²SCAN+rVV10 and the LDA, so their static permittivities may lie on opposite sides of a polar instability.", "In PBEsol a field of 1 MV/cm seems to switch the cell to another polarisation or form, which may even lie slightly lower, so the permittivity between the fields includes that jump, and may not be reversible.", "In r²SCAN+rVV10, PBEsol and the LDA the cell is polar, so its permittivity may be a frozen ferroelectric's, and far from that at room temperature."]}, "run_times": ["a search with the learned potential PET-MAD, 2 runs (47 atoms): 165 to 302 s each on 16 vCPUs (AMD EPYC).", "a search with the learned potential PET-MAD (47 atoms): 489 s on 32 vCPUs (AMD EPYC).", "PBEsol relaxation in VASP, 7 runs (47 atoms): 408 to 1,021 s each on 32 vCPUs (AMD EPYC, Intel Xeon).", "PBEsol forces on displaced atoms in VASP, 26 runs (47 atoms): 895 to 3,613 s each on 32 vCPUs (AMD EPYC, Intel Xeon).", "r²SCAN+rVV10 relaxation in VASP, 4 runs (47 atoms): 1,498 to 1,825 s each on 32 vCPUs (AMD EPYC).", "PBEsol permittivity and Born charges by perturbation theory in VASP, 3 runs (47 atoms): 1,768 to 4,740 s each on 32 vCPUs (AMD EPYC).", "r²SCAN+rVV10 forces on displaced atoms in VASP, 11 runs (47 atoms): 648 to 1,734 s each on 32 vCPUs (AMD EPYC, Intel Xeon).", "r²SCAN+rVV10 relaxation under constant forces in VASP, 2 runs (47 atoms): 2,459 to 2,473 s each on 32 vCPUs (AMD EPYC).", "r²SCAN+rVV10 levels on a fine mesh in VASP (47 atoms): 1,292 s on 32 vCPUs (AMD EPYC).", "PBEsol relaxation under constant forces in VASP, 3 runs (47 atoms): 343 to 1,254 s each on 32 vCPUs (AMD EPYC, Intel Xeon).", "PBEsol levels on a fine mesh in VASP, 3 runs (47 atoms): 510 to 768 s each on 32 vCPUs (AMD EPYC).", "LDA relaxation in VASP, 2 runs (47 atoms): 923 to 993 s each on 32 vCPUs (AMD EPYC).", "LDA forces on displaced atoms in VASP, 6 runs (47 atoms): 305 to 1,333 s each on 32 vCPUs (AMD EPYC, Intel Xeon).", "LDA permittivity and Born charges by perturbation theory in VASP (47 atoms): 2,067 s on 32 vCPUs (AMD EPYC).", "LDA relaxation under constant forces in VASP (47 atoms): 864 s on 32 vCPUs (AMD EPYC).", "LDA levels on a fine mesh in VASP (47 atoms): 659 s on 32 vCPUs (AMD EPYC).", "HSE06 single point in VASP, 2 runs (47 atoms): 1,249 to 1,633 s each on 32 vCPUs (AMD EPYC).", "dielectric-dependent hybrid single point in VASP (47 atoms): 1,646 s on 32 vCPUs (AMD EPYC)."]}